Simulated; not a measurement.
{"formula": "Ti4Ni3Zn", "space_group": "R-3m", "property": "Bader charges", "method": {"name": "r²SCAN, with Bader's analysis of the density", "program": "our DFT code", "known_error": "In our tests on over 100 crystals, our DFT code's and VASP's mean charges of an element differed by 0.01 e in the median, and by about 0.3 e at most, in perchlorates, where our DFT code's match a calculation with all the electrons."}, "notes": ["Sites are numbered by element in the order of the structure's list, and are given only where an element's atoms differ by 0.05 e or more.", "A Bader charge is not an oxidation state: in a salt it's usually smaller, and in an alloy it also counts how the atoms share the space.", "Our own script averages the atoms' charges, and gives any maximum of the density on a bond between two like atoms of a non-metal or metalloid to those atoms.", "Electrons between the atoms, as in an electride, count as an atom's unless the density has a maximum there.", "The remaining notes are on the crystal's structure and ground state.", "r²SCAN can give a metal moments that are too large, or that the real one lacks, and can choose the wrong order."], "caution": "The crystal's structure or ground state is in some doubt; see the notes after the results.", "structure": {"cell": {"a": 4.27, "c": 21.086}, "sites": [["Ti", "6c", 0, 0, 0.1186], ["Ti", "6c", 0, 0, 0.3701], ["Ni", "3a", 0, 0, 0], ["Ni", "6c", 0, 0, 0.2377], ["Zn", "3b", 0, 0, 0.5]], "relaxed_in": "r²SCAN", "starting_structure": "a calculated one from the Alexandria database"}, "values": {"mean_charges_e": {"Ti": 1.26, "Ni": -1.43, "Zn": -0.74}, "charges_of_unlike_sites_e": {"Ti1": 1.31, "Ti2": 1.2, "Ni1": -1.54, "Ni2": -1.37}, "mean_basin_volumes_Å3": {"Ti": 10.6, "Ni": 17.6, "Zn": 15.8}}, "ground_state": {"method": "r²SCAN", "program": "our DFT code", "energy_above_hull_meV_per_atom": 66, "magnetic_order": "antiferromagnetic"}, "notes_on_the_results": {"notes": ["The remaining notes are on the crystal's structure and ground state.", "In its magnetic order, a distortion strains the crystal by up to 2.2% and shifts atoms by up to 0.06 Å, which is averaged out in the structure that is given."]}, "run_times": {"this_property": ["Our DFT code, r²SCAN single point with Bader charges (16 atoms, 432 k-points, spin-polarised): 2.0 min on 16 vCPUs (Intel Xeon)."]}}